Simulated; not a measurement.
{"formula": "CsPaOSe2", "space_group": "P2_1/m", "property": "electric field gradients and quadrupole couplings", "method": {"name": "r²SCAN+rVV10", "program": "dft", "known_error": "In our tests on 74 crystals, 83 quadrupole couplings of various elements lay typically 10% from the measured ones, and within 25% four times in five, though small ones can be far off."}, "notes": ["The gradients are for atoms at rest. Vzz is the tensor's principal value of largest size. A coupling is the size of eQVzz/h, for the isotope's tabulated quadrupole moment Q (Stone, IAEA, INDC(NDS)-0833, 2021). A site's number counts its element's sites in the structure's order. The gradients are calculated with harder PAW data than usual, which can change the gradients at elements other than Pa by about a tenth.", "Spin–orbit coupling is left out, which can move the gradients at and beside Pa. In our tests it moved some heavy elements' by next to nothing, and Bi's in Bi₂Se₃ by over half.", "The remaining notes are on the crystal's structure and ground state.", "Few compounds of Pa have been made, so a missing competing phase is likelier than usual.", "The gap in r²SCAN+rVV10 is typically 20 to 30% too narrow, by our tests.", "With spin–orbit coupling a gap in r²SCAN+rVV10 is usually too narrow, so it needn't be nearer the real one than the gap without."], "caution": "Some of these results are doubtful; see the notes after them.", "values": {"sites": {"Cs": {"Vzz_1e21_V_per_m2": -4.39, "asymmetry": 0.85, "isotope": "133Cs", "quadrupole_coupling_size_MHz": 0.364, "highest_NQR_line_MHz": 0.072}, "Pa": {"Vzz_1e21_V_per_m2": 11.8, "asymmetry": 0.84, "Vzz_axis": "at 79° to its shortest bond (to O)"}, "O": {"Vzz_1e21_V_per_m2": -2.29, "asymmetry": 0.12, "isotope": "17O", "quadrupole_coupling_size_MHz": 1.42, "highest_NQR_line_MHz": 0.424}, "Se1": {"Vzz_1e21_V_per_m2": -2.23, "asymmetry": 0.55}, "Se2": {"Vzz_1e21_V_per_m2": -1.79, "asymmetry": 0.31}}}, "structure": {"cell": {"a": 8.067, "b": 4.305, "c": 9.522, "beta": 105.86}, "sites": [["Cs", "2e", 0.1869, 0.25, 0.3128], ["Pa", "2e", 0.3119, 0.25, 0.8276], ["O", "2e", 0.073, 0.25, 0.7755], ["Se", "2e", 0.6607, 0.25, 0.3563], ["Se", "2e", 0.6803, 0.25, 0.9613]], "relaxed_in": "r²SCAN+rVV10", "starting_structure": "a calculated one from the Alexandria database"}, "ground_state": {"method": "r²SCAN+rVV10", "program": "dft", "energy_above_hull_meV_per_atom": 36, "magnetic_order": "none"}, "notes_on_the_results": {"notes": ["Where the asymmetry is near 1, Vzz's sign and axis say little."]}, "run_times": {"this_property": ["r²SCAN+rVV10 single point with electric field gradients (10 atoms, 120 k-points, 800 eV cutoff): 42 s on 16 vCPUs (AMD EPYC)."]}}